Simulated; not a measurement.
{"formula": "ScI3", "space_group": "R-3", "property": "point defect", "of": {"defect": "V on Sc's site"}, "method": {"name": "DD-RSH-CAM supercell at one k-point, with the atoms held where r²SCAN+rVV10 left them after a search in PBEsol, and corrected for its size", "program": "VASP 6.6.1, with our DFT code for the band gap and the permittivities, and pydefect 0.10.1 for the correction", "known_error": "Only four levels of V to Ni in semiconductors were checked, which were 0.5 eV from measured ones on average and up to 1.2."}, "notes": ["Charges from +2 to −2 were calculated, in a supercell of 48 atoms whose images lie 12.9 Å apart. There, at one mean-value k-point, away from Γ, VASP relaxed 28 defect structures with PBEsol, and then, with r²SCAN+rVV10, the best at each charge that the defect held. A relaxation stops, often at its first step in the second functional, once it is predicted to gain under 4 meV more in the first or 8 meV in the second, and that gain is counted. One that runs out of steps may have up to 50 meV left. The size correction (after Kumagai and Oba) uses a static permittivity of 5.0 to 10.1 by axis.", "The remaining notes are on the crystal's structure and ground state.", "The gap of a halide in r²SCAN+rVV10 is typically 25 to 35% too narrow, by our tests.", "With spin–orbit coupling a gap in r²SCAN+rVV10 is usually too narrow, so it needn't be nearer the real one than the gap without."], "caution": "Some of these results are doubtful; see the notes after them.", "values": {"stable_charges": null, "transition_levels": null}, "structure": {"cell": {"a": 7.173, "c": 20.402}, "sites": [["Sc", "6c", 0, 0, 0.1664], ["I", "18f", 0.0007, 0.3459, 0.4182]], "relaxed_in": "r²SCAN+rVV10", "starting_structure": "a calculated one from the Materials Cloud three-dimensional crystals database, as copied in the data set Massive Atomic Diversity"}, "ground_state": {"method": "r²SCAN+rVV10", "program": "our DFT code", "energy_above_hull_meV_per_atom": 0, "magnetic_order": "none"}, "notes_on_the_results": {"notes": ["VASP then ran DD-RSH-CAM on five of the defect's structures and on the perfect cell, with the atoms held. Those are the states that were stable in r²SCAN or might become so, with any other spin that lay lowest in PBEsol but that neither of the two could hold, and the hybrid hasn't tested any other charge. The valence-band top is the perfect cell's highest level, moved by r²SCAN's step from its k-point to the true top, and the gap of 4.0 eV is DD-RSH-CAM's by our DFT code. These values leave out spin–orbit coupling, which narrows the ground state's gap by 0.35 eV. DD-RSH-CAM's share of exact exchange falls from 100% at short range to 20% at long range, which is the inverse of the crystal's electronic permittivity, and is half way between at 0.4 Å.", "Its levels in DD-RSH-CAM aren't settled, since at a charge of +1 a carrier has a wide orbital, which in so small a cell gains up to 0.3 eV too much by exchange with itself.", "Counting from the valence-band top, the study from r²SCAN+rVV10's energies, in HSE06's gap of 3.0 eV, has (+1/0) at 0.26 eV; (0/−1) at 1.47 eV. That puts (+1/0) 2.78 eV and (0/−1) 1.57 eV below HSE06's conduction-band bottom.", "These further numbers aren't settled. By DD-RSH-CAM's own states, at +2, +1, 0, −1 and −2, (+1/0) lies 0.05 eV above the valence-band top, (0/−1) lies 1.83 eV above the valence-band top and (−1/−2) lies 0.32 eV below the conduction-band bottom. The energy of so spread a hole depends on the cell. At its one k-point, the perfect crystal's highest filled level lies 0.06 eV below the valence-band top, and the hole gains up to 0.30 eV by exchange with itself."]}, "run_times": {"this_property": ["Our DFT code, r²SCAN DFPT permittivity and Born charges with their ground state (8 atoms, 4×4×4 k-mesh, further k-points of its own for the field's response): 17 s on 16 vCPUs (AMD EPYC).", "Our DFT code, RPA@r²SCAN dielectric matrix at one q-point with its ground state (8 atoms, 4 k-points, 1,264 empty bands, 150 eV screening cutoff): 42 s on 16 vCPUs (Intel Xeon).", "Our DFT code, DD-RSH-CAM single point (8 atoms, 50 k-points): 61 s on 16 vCPUs (Intel Xeon).", "Our DFT code, DD-RSH-CAM's screened stand-in single point with band energies (8 atoms, 50 k-points, bands at 3 k-points): 2.1 min on 16 vCPUs (Intel Xeon).", "Our DFT code, r²SCAN single point, 2 runs (8 atoms): 8 s (50 k-points) and 11 s (162 k-points) on 4 vCPUs (AMD EPYC).", "Our DFT code, r²SCAN single point with band energies, 3 runs (8 atoms, 50 k-points): from 12 s (bands at 19 k-points) to 16 s (bands at 41 k-points) on 4 vCPUs (AMD EPYC), summing to 41 s.", "Our DFT code, HSE06 single point with band energies (8 atoms, 50 k-points, bands at 3 k-points): 2.4 min on 16 vCPUs (Intel Xeon).", "Our DFT code, r²SCAN single point with band energies (8 atoms, 4×4×4 k-mesh, bands at 4 k-points): 8 s on 4 vCPUs (Intel Xeon).", "Our DFT code, r²SCAN DFPT Γ-point phonons, permittivity and Born charges with their ground state (8 atoms, 4×4×4 k-mesh, further k-points of its own for the field's response): 45 s on 16 vCPUs (Intel Xeon).", "pydefect, finite-size charge corrections, 30 runs: 1 to 4 s each on 4 vCPUs, summing to 73 s.", "Its runs, timed or not, include those on the perfect crystal, and the semilocal search for the defect's structures."]}}